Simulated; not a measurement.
{"formula": "Y2AsSe", "space_group": "R-3m", "property": "plasma frequency and Fermi velocity", "method": {"name": "r²SCAN", "program": "The DFT code and BoltzTraP2 26.3.1", "known_error": "In our tests on 28 metals, its plasma frequencies missed the measured ones by 13% in the median and were mostly too high, most of all in the magnets Fe and FeSn, at 1.7 and 2.6 times the measured."}, "notes": ["BoltzTraP2 interpolated the bands from 213 irreducible k-points. The sums over the Fermi surface are at 300 K, without spin–orbit coupling. The plasma frequency is Drude's, unscreened. All electrons are taken to have one mean free path λ, which isn't calculated. Correlations that make electrons heavier are left out."], "structure": {"cell": {"a": 4.094, "c": 20.141}, "sites": [["Y", "6c", 0, 0, 0.2543], ["As", "3a", 0, 0, 0], ["Se", "3b", 0, 0, 0.5]], "relaxed_in": "r²SCAN", "starting_structure": "a calculated one from the Alexandria database"}, "values": {"plasma_frequency_eV": 4.67, "rms_fermi_velocity_1e5_m_per_s": 7.63, "resistivity_times_mean_free_path_1e-16_ohm_m2": 18.1, "lowest_plasma_frequency_eV": 4.47, "highest_plasma_frequency_eV": 4.76, "resistivity_times_mean_free_path_along_best_axis_1e-16_ohm_m2": 17.7, "resistivity_times_mean_free_path_along_worst_axis_1e-16_ohm_m2": 19.0}, "ground_state": {"method": "r²SCAN", "program": "dft", "energy_above_hull_meV_per_atom": 0, "magnetic_order": "none"}, "notes_on_the_results": {"notes": ["The plasma frequency is 4.76 eV in the ab plane and 4.47 along c, with a root mean square of 4.67. On their own k-mesh, these sums have 0.35 states per eV and atom at the Fermi level.", "The resistivity times λ is 17.7 × 10⁻¹⁶ Ω m² in the ab plane and 19.0 along c, with a harmonic mean of 18.1."]}, "run_times": {"this_property": ["r²SCAN single point with band energies, 3 runs (4 atoms, 500 k-points): from 11 s (bands at 98 k-points) to 12 s (bands at 320 k-points) on 4 vCPUs (AMD EPYC), summing to 35 s.", "BoltzTraP2, band interpolation and Boltzmann transport, 2 runs (4 atoms, 3 bands): 11 s (98 irreducible k-points) and 14 s (213 irreducible k-points) on 4 vCPUs (Intel Xeon).", "Together these used 4.0 vCPU-minutes."]}}